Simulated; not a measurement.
{"title": "Zn(CH₃)₂(g) → ZnCH₃* + CH₃*, at the two atoms of one dimer (bare As and bare As) on InAs(001)-β2(2×4)", "sort": "dissociative adsorption", "process": "epitaxy on InAs from the vapour, or its doping, pretreatment or contamination", "equation": "Zn(CH₃)₂(g) → ZnCH₃* + CH₃*", "surface": "InAs(001)-β2(2×4): two As dimers on top and one in a trench. It is clean. The site is the two atoms of one dimer (As and As), which are bare. That dimer is a top one. In the equation, * marks a group on the surface.", "molecules": ["dimethylzinc"], "series": [{"series": "dissociative adsorption, as the crystal changes (reaction: Zn(CH₃)₂(g) → ZnCH₃* + CH₃*; face: (001)-β2(2×4); cover of the other sites: none; at the two atoms of one dimer (bare As and bare As))", "what_changes": "the crystal", "here": "InAs"}, {"series": "dissociative adsorption, as the face changes (reaction: Zn(CH₃)₂(g) → ZnCH₃* + CH₃*; crystal: InAs; cover of the other sites: none)", "what_changes": "the face", "here": "(001)-β2(2×4), at the two atoms of one dimer (bare As and bare As)"}, {"series": "dissociative adsorption, as the reaction changes (crystal: InAs; face: (001)-β2(2×4); cover of the other sites: none; at the two atoms of one dimer (bare As and bare As))", "what_changes": "the reaction", "here": "Zn(CH₃)₂(g) → ZnCH₃* + CH₃*"}, {"series": "dissociative adsorption, as the site changes (reaction: Zn(CH₃)₂(g) → ZnCH₃* + CH₃*; crystal: InAs; face: (001)-β2(2×4); cover of the other sites: none)", "what_changes": "the site", "here": "at the two atoms of one dimer (bare As and bare As)"}], "method": {"slab": "The slab has 7 atomic layers, and was built at the bulk's r²SCAN+rVV10 lattice constants. Its lowest two layers are held, as is the underside's ending of H on three dangling bonds in four. The top's reconstruction and cover were chosen, and weren't tested against others. For this record DFT relaxed all but the 56 held atoms of the slab's 124 (In₄₄As₅₆H₂₄), in a periodic cell of 17.20 by 17.20 Å at 90° (2.96 nm²) that is 27.5 Å high.", "dft": "Plane-wave PAW DFT in our DFT code, with a cutoff of 510 eV (around which the plane waves fade out), the single k-point (0.25, 0.25), Gaussian smearing of 0.02 eV and a dipole correction. Each gas is one molecule in a box, at the same cutoff. Structures were converged on r²SCAN+rVV10's own forces, to 0.03 eV/Å unless a doubt says otherwise, by our optimiser, in which a learned potential only chooses the next point. Each energy is then a single point with a search for lower electronic states, magnetic ones included. The values in HSE06-D3(BJ), rev-vdW-DF2 and RPBE are such single points on r²SCAN+rVV10's structures, and not those methods' own minima or saddles. RPBE has no dispersion term, so can put a state that dispersion binds, as it does a large adsorbed molecule, far too high.", "search": "Paths were searched with the potential PET-MAD (PET-MAD-S 1.6, learned from r²SCAN without spin), with D3(BJ) added. From 2 choices of reacting atoms it relaxed 427 poses with the bonds half made, tried to climb from 58 of them to saddles, and drove the bonds from 30 other starts, and found 27 paths, repeats included. 5 of the lowest paths were then tried in DFT. The record gives one that runs downhill from the gas if there is one, and otherwise the lowest, preferring those without side reactions. Each saddle has a negative curvature in DFT, and was followed down on both sides. A lower path, or another reaction altogether, may exist. Any barrier between the gas and the path's start wasn't searched for in DFT.", "zero_point_terms": "They are harmonic, from the vibrations of 15 atoms at and around the reacting bonds, with all the others held. Each is for r²SCAN+rVV10's own states, and needn't suit a method whose value is between others.", "warnings": "The optimiser's points go through the program's interface for dynamics, which can warn of a trajectory's energy whenever the search jumps to an unrelated structure. A real change of electronic state at a given structure shows against its single point, and is then listed as a doubt."}, "known_errors": ["This sort of step missed our check against measurements. Against 3 measured activation energies of hydrides' and HCl's sticking on Si(001) and Ge(001), with zero-point terms added and the lowest of our mechanisms for each, r²SCAN+rVV10 was off by 0.33 eV on average (98% of their mean size), and too low in each. On the same structures the error was 0.26 eV (77%) in HSE06-D3(BJ), 0.21 eV (62%) in rev-vdW-DF2, 0.19 eV (57%) in RPBE. An apparent activation energy of sticking is only a rough measure of the saddle's energy from the gas.", "In 94 random steps of this kind, a second search with two to four times the tries found a path more than 0.1 eV lower, or one with no barrier, in 6, where barriers averaged 1.0 eV. Six slower ones hadn't ended, and neither search can find a mechanism that wasn't among its routes.", "On our structures, mostly of non-metals, VASP's single points repeated 133 of r²SCAN+rVV10's barriers to 0.008 eV on average (1% of their mean size), and 159 reaction energies to 0.012 eV (1%). A finer k-mesh moved such values by under 0.01 eV on average (under 1%), and by 0.17 eV at most.", "Energies are electronic ones, extrapolated to no smearing, with no zero-point, thermal or entropy terms and no spin–orbit coupling. They hold for this slab and coverage, and the slab's size wasn't varied for this case."], "doubts": ["Some of these results are doubtful; see the notes after them."], "reacting_bonds": {"site_and_mechanism": "ZnCH₃ goes to a surface As atom and CH₃ to the other", "bonds_to_form": ["Zn125–As4", "C126–As6"], "bonds_to_break": ["Zn125–C126"], "bonds_free_to_break_or_stay": ["As4–As6"]}, "outcome": "One saddle was found on the path.", "values": [{"quantity": "barrier", "definition": "The energy of the saddle less that of the adsorbed complex. The path itself starts 0.23 eV above the latter, and no barrier between those two was calculated.", "eV": null}, {"quantity": "saddle's energy from the gas", "definition": "The energy of the saddle less that of the reactants apart. It's negative where the saddle lies below the gas's level.", "eV": null}, {"quantity": "reverse barrier", "definition": "The energy of the saddle less that of the path's end.", "eV": null}, {"quantity": "largest rise", "definition": "Each method's own largest rise from one state to a later one, between the reactants and the products, among the states that it calculated. In r²SCAN+rVV10 it's from the adsorbed complex to the saddle.", "eV": null}, {"quantity": "adsorption energy", "definition": "The energy of the adsorbed complex less that of the reactants apart. It's negative where the gas binds, before it reacts. Only places near the reacting sites were searched.", "eV": {"r²SCAN+rVV10": -0.83, "HSE06-D3(BJ)": -0.94, "rev-vdW-DF2": -0.55, "RPBE": 0.32}, "agreement": "The slab's 3 methods with dispersion agree on the sign, and span 0.39 eV, or 47% of r²SCAN+rVV10's value. RPBE, without dispersion, has the opposite sign to r²SCAN+rVV10.", "zero_point_term_to_add_eV": {"r²SCAN+rVV10": 0.01}}, {"quantity": "reaction energy", "definition": "The energy of the path's end less that of the reactants apart. It's negative where the step releases energy. The product is the minimum in which this path ends, and may not be the lowest.", "eV": {"r²SCAN+rVV10": -1.15, "HSE06-D3(BJ)": -1.3, "rev-vdW-DF2": -0.81, "RPBE": -0.18}, "agreement": "The slab's 3 methods with dispersion agree on the sign, and span 0.49 eV, or 43% of r²SCAN+rVV10's value. RPBE, without dispersion, has the same sign as r²SCAN+rVV10.", "zero_point_term_to_add_eV": {"r²SCAN+rVV10": 0.07}}], "notes": ["No rate is given, since the barrier or the vibrations that were calculated don't support one."], "states": {"about": "All of these are r²SCAN+rVV10's, unless a key names another method. An atom's number is its place in the cell, and a bonded neighbour is any atom within about 1.3 times the sum of the covalent radii, which at a saddle can be a mere contact. Energies count from the surface before the step, with any arriving gas far away. An imaginary wavenumber is from DFT's curvature along a direction that the optimiser's model gave, so its size is a lower limit. Bader's charges are left out where their basins were doubtful, and on a slab with covalent bonds between like atoms, where their signs can mislead. Löwdin's are on another scale, and are too positive by the electrons that their orbitals miss, as their mean shows. A slab's gap and edges are those of the whole thin slab at its k-points, surface states and underside included, so they aren't the material's own. Those points omit Γ, so they can overstate even the slab's gap, and serve only to compare states. Where a molecule has no bound empty level, its LUMO is a state of its box. The dipole is the whole cell's, and is positive where its positive end is on top.", "in_order": [{"state": "the surface before the step", "is": "a minimum", "lengths_Å": {"As4–As6": 2.48}, "bonded_neighbours_Å": {"As4": "As6 2.48, In14 2.59, In13 2.71", "As6": "As4 2.48, In17 2.59, In16 2.72"}, "loewdin_charges_e": {"As4": -0.12, "As6": -0.12, "mean of all atoms": 0.03}, "gap_eV": {"r²SCAN+rVV10": 1.1, "HSE06-D3(BJ)": 1.47}, "band_edges_from_the_vacuum_eV": {"r²SCAN+rVV10": {"highest_filled": -5.26, "lowest_empty": -4.15}, "HSE06-D3(BJ)": {"highest_filled": -5.45, "lowest_empty": -3.98}}, "dipole_e_Å": -0.65}, {"state": "the arriving gas", "is": "a molecule of ZnC₂H₆", "lengths_Å": {"Zn125–C126": 1.91}, "bonded_neighbours_Å": {"Zn125": "C130 1.91, C126 1.91", "C126": "H129 1.09, H127 1.09, H128 1.09, Zn125 1.91"}, "loewdin_charges_e": {"Zn125": 1.16, "C126": -1.02, "mean of all atoms": 0.04}, "homo_lumo_gap_eV": {"r²SCAN+rVV10": 5.88, "HSE06-D3(BJ)": 6.15}}, {"state": "the adsorbed complex", "is": "a minimum off the path, the lowest that was found with the gas whole, which may lie at another site", "energy_eV": -0.83, "lengths_Å": {"Zn125–C126": 1.95, "Zn125–As28": 2.77, "H131–In11": 2.58}, "bonded_neighbours_Å": {"In11": "As2 2.59, As23 2.62, As27 2.66", "As28": "As24 2.50, In41 2.68, In44 2.69, Zn125 2.77", "Zn125": "C126 1.95, C130 1.95, As28 2.77", "C126": "H128 1.09, H129 1.10, H127 1.10, Zn125 1.95", "H131": "C130 1.10"}, "loewdin_charges_e": {"In11": 0.4, "As28": -0.28, "Zn125": 1.23, "C126": -0.97, "H131": 0.17, "mean of all atoms": 0.03}, "gap_eV": {"r²SCAN+rVV10": 1.12, "HSE06-D3(BJ)": 1.48}, "dipole_e_Å": -0.65, "other_bonds_since_the_reactants": "As28–Zn125 formed"}, {"state": "the path's start", "is": "a minimum", "energy_eV": -0.6, "lengths_Å": {"Zn125–As4": 4.62, "C126–As6": 3.77, "Zn125–C126": 1.95, "As4–As6": 2.48}}, {"state": "the saddle", "is": "a saddle", "energy_eV": 0.88, "lengths_Å": {"Zn125–As4": 4.35, "C126–As6": 2.38, "Zn125–C126": 2.38, "As4–As6": 2.99}, "angles_deg": {"C126–Zn125–As4": 100, "As6–As4–Zn125": 33, "Zn125–C126–As6": 62, "As4–As6–C126": 163}, "imaginary_wavenumber_per_cm": 219, "bonded_neighbours_Å": {"As4": "In14 2.50, In13 2.60, As6 2.99", "As6": "C126 2.38, Zn125 2.46, In17 2.61, In16 2.71, As4 2.99", "Zn125": "C130 1.94, C126 2.38, As6 2.46, As5 2.63", "C126": "H127 1.09, H128 1.09, H129 1.10, Zn125 2.38, As6 2.38"}, "loewdin_charges_e": {"As4": -0.31, "As6": -0.18, "Zn125": 1.27, "C126": -0.75, "mean of all atoms": 0.03}, "gap_eV": {"r²SCAN+rVV10": 0.65, "HSE06-D3(BJ)": 0.95}, "dipole_e_Å": -0.6, "other_bonds_since_the_reactants": "As5–Zn125 and As6–Zn125 formed"}, {"state": "the path's end", "is": "a minimum", "energy_eV": -1.15, "lengths_Å": {"Zn125–As4": 2.4, "C126–As6": 1.98, "Zn125–C126": 3.89, "As4–As6": 4.25}, "bonded_neighbours_Å": {"As4": "Zn125 2.40, In14 2.54, In13 2.64", "As6": "C126 1.98, Zn125 2.56, In17 2.56, In16 2.67", "Zn125": "C130 1.96, As4 2.40, As6 2.56", "C126": "H127 1.09, H129 1.09, H128 1.09, As6 1.98"}, "loewdin_charges_e": {"As4": -0.54, "As6": -0.12, "Zn125": 1.2, "C126": -0.59, "mean of all atoms": 0.03}, "gap_eV": {"r²SCAN+rVV10": 1.16, "HSE06-D3(BJ)": 1.53}, "dipole_e_Å": -0.56, "other_bonds_since_the_reactants": "As6–Zn125 formed"}]}, "structures": {"about": "Positions in Å of the reacting groups and the atoms that hold them, with the vacuum along +z. The slab is periodic in its plane, so two bonded atoms may be printed a cell apart. The minima and saddles are r²SCAN+rVV10's.", "the path's start": "As4 8.65 7.33 16.25; As5 4.46 9.83 16.22; As6 8.64 9.81 16.23; In13 6.55 6.68 14.65; In14 10.20 6.61 14.31; In16 6.55 10.50 14.62; In17 10.20 10.60 14.31; Zn125 6.58 11.01 18.12; C126 6.59 12.78 17.31; H127 6.63 13.56 18.07; H128 7.45 12.92 16.65; H129 5.68 12.95 16.72; C130 6.57 9.43 19.22; H131 7.48 9.37 19.82; H132 5.71 9.43 19.90; H133 6.51 8.52 18.62", "the saddle": "As4 8.67 7.14 16.34; As5 4.48 9.90 16.13; As6 8.47 10.13 16.28; In13 6.66 6.61 14.78; In14 10.17 6.46 14.45; In16 6.54 10.48 14.41; In17 10.15 10.61 14.34; Zn125 6.49 10.67 17.64; C126 7.93 12.38 16.84; H127 8.47 12.63 17.75; H128 8.42 12.82 15.97; H129 6.92 12.82 16.87; C130 6.24 10.55 19.56; H131 7.20 10.55 20.07; H132 5.64 11.39 19.92; H133 5.71 9.62 19.80", "the path's end": "As4 8.55 6.15 16.39; As5 4.45 9.85 16.25; As6 8.62 10.40 16.19; In13 6.54 6.53 14.73; In14 10.13 6.52 14.44; In16 6.47 10.58 14.60; In17 10.28 10.76 14.28; Zn125 8.05 8.24 17.45; C126 8.47 12.10 17.19; H127 9.31 12.19 17.87; H128 8.46 12.95 16.51; H129 7.54 12.07 17.75; C130 7.19 8.83 19.10; H131 7.95 9.02 19.86; H132 6.61 9.75 18.96; H133 6.51 8.06 19.48"}, "notes_on_the_results": {"doubts": ["Another proposed path, which might be lower, came to nothing in DFT. A fragment took another site first."]}, "run_times": ["relaxations with the learned potential PET-MAD and D3(BJ) (124 atoms): 26 s on 8 vCPUs (AMD EPYC).", "search for the step's paths with the learned potential PET-MAD and D3(BJ), 2 runs (133 atoms): 8,102 to 11,668 s each on 16 vCPUs (AMD EPYC).", "r²SCAN+rVV10 relaxation in our DFT code, with the learned potential PET-MAD choosing the steps, 8 runs (124 to 133 atoms): 107 to 542 s each on 16 vCPUs (AMD EPYC, Intel Xeon).", "r²SCAN+rVV10 single point in our DFT code, with a search for lower electronic states, 11 runs (124 to 133 atoms): 218 to 749 s each on 16 vCPUs (AMD EPYC, AMD EPYC 9755, Intel Xeon 6975P-C, Intel Xeon Platinum 8488C).", "r²SCAN+rVV10 relaxation of a molecule in our DFT code, with the learned potential PET-MAD choosing the steps (9 atoms): 16 s on 8 vCPUs (AMD EPYC).", "r²SCAN+rVV10 single point of a molecule in our DFT code, with a search for lower electronic states (9 atoms): 17 s on 8 vCPUs (AMD EPYC).", "r²SCAN+rVV10 search for saddles and their ends in our DFT code, with the learned potential PET-MAD choosing the steps, 2 runs (133 atoms): 37,000 to 44,651 s each on 16 vCPUs (Intel Xeon).", "search for the lowest product with the learned potential PET-MAD and D3(BJ) (133 atoms): 382 s on 16 vCPUs (AMD EPYC).", "rev-vdW-DF2 single point of a molecule in our DFT code, with a search for lower electronic states (9 atoms): 94 s on 8 vCPUs (Intel Xeon).", "RPBE single point of a molecule in our DFT code, with a search for lower electronic states (9 atoms): 56 s on 8 vCPUs (Intel Xeon).", "HSE06-D3(BJ) single point of a molecule in our DFT code, with a search for lower electronic states (9 atoms): 121 s on 8 vCPUs (Intel Xeon).", "rev-vdW-DF2 single point in our DFT code, with a search for lower electronic states, 3 runs (124 to 133 atoms): 139 to 578 s each on 16 vCPUs (AMD EPYC, Intel Xeon).", "RPBE single point in our DFT code, with a search for lower electronic states, 3 runs (124 to 133 atoms): 146 to 293 s each on 16 vCPUs (AMD EPYC, Intel Xeon 6975P-C).", "HSE06-D3(BJ) single point in our DFT code, with a search for lower electronic states (124 atoms): 46 s on one H200.", "HSE06-D3(BJ) single point in our DFT code, with a search for lower electronic states, 2 runs (133 atoms): 46 to 48 s each on one H100.", "r²SCAN+rVV10 force constants by finite differences in our DFT code, 6 runs (124 to 133 atoms): 924 to 5,517 s each on 16 vCPUs (AMD EPYC, Intel Xeon, Intel Xeon 6975P-C).", "r²SCAN+rVV10 force constants by finite differences in our DFT code (9 atoms): 778 s on 8 vCPUs (Intel Xeon).", "rev-vdW-DF2 single points on 3 structures in our DFT code, with a search for lower electronic states (133 atoms): 1,165 s on 16 vCPUs (Intel Xeon).", "RPBE single points on 3 structures in our DFT code, with a search for lower electronic states (133 atoms): 1,311 s on 16 vCPUs (AMD EPYC 9755).", "HSE06-D3(BJ) single points on 3 structures in our DFT code, with a search for lower electronic states (133 atoms): 140 s on one H100."]}